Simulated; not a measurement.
{"defect": "Si in place of Ru", "place": "in the electrode's outer plane at interface 1", "stack": "amorphous HfO₂ between Ru(0001) electrodes", "series": ["The electrode's outermost Ru site at interface 1, in a stack of amorphous HfO₂ between Ru(0001) electrodes, by what takes it", "Si in place of Ru, in a stack of amorphous HfO₂ between Ru(0001) electrodes, by its depth"], "model": "The clean cell has 204 atoms and an area of 95 Å², with sides of 9.8 and 9.8 Å. It repeats the electrode and the oxide with no vacuum, so it's a shorted capacitor with two interfaces, whose outer planes of metal are 19.0 Å apart. The electrode is 5 atomic planes of hcp Ru(0001). It has r²SCAN's lattice. The oxide has its exact formula, with no further oxygen for the electrode. So thin a glass lies partly in layers along the electrodes. The learned potential PET-MAD melted the oxide and cooled it over 19 ps to its bulk's density, with springs that kept the electrode whole and the layers from mixing. r²SCAN took the lowest of 2 such stacks, tried 14 local disturbances on it (none of the last round lowered it by over 0.06 eV), and relaxed its atoms and period. It is one model, and a real interface has many structures. A barrier comes from a straight line through the oxide's inner potentials, extended towards the metal, though in a glass they can bend. ", "method": "Plane-wave PAW DFT, with waves that fade out about a cutoff of 510 eV and end at 561, a shifted 2×2×1 k-mesh and 0.2 eV of Gaussian smearing, extrapolated to none. The meta-GGA r²SCAN relaxed all the atoms. The screened hybrid HSE06, the meta-GGA LAK and the GGA PBEsol are single points on its structures. Each functional's last run had a search for lower electronic states, and a free spin unless a note says otherwise. A hybrid gives the oxide the widest gap of these, and is the least suited to the metal. The learned potential PET-MAD relaxed 11 starts at this site. r²SCAN relaxed 1 of the resulting forms. Before r²SCAN's lowest form was chosen, another learned potential relaxed 64 distortions of the best so far, which gave no new form to try. The lattice is the clean stack's. Every formation energy includes r²SCAN's step to a 4×4×1 mesh, which is −0.08 eV. The oxide's band edges are its bulk's in the same functional, lined up by the potential at its inner atoms. A glass's lie in the tails of its bands. The cell is neutral, so any charge on the defect comes from the electrodes, whose Fermi level sets it. Every value is for this cell's 10.5 × 10¹³ defects per cm², with no correction to a lone defect. Inside the oxide that density favours smaller charges, lowers a positive defect's levels and raises a negative one's. No value has vibrations or temperature.", "known_errors": "Against 10 measured barriers for electrons, in stacks with stoichiometric interfaces, HSE06 was 1.34 eV off on average (42% of their size), mostly too low. That failed our check, as it did no better between like cases than predicting no change. Against 8 measured barriers for electrons, in stacks with oxidised interfaces, HSE06 was 0.80 eV off on average (25% of their size), mostly too low. That failed our check, as it did no better between like cases than predicting no change. A defect's shift of the barrier had the measured sign in 9 of 9 cases in HSE06, as a median over sites, though 7 of those medians were under 0.1 eV. No formation energy or size of a shift was checked. Where this model's barriers differ from a real gate's, a defect inside the oxide can take another charge there, and its energy differs by about its charge times that. In r²SCAN, doubling the cell's area (at one k-point) lowered the formation energies of charged defects inside the oxide by 0.07 to 0.21 eV in HfO₂ (four cases, averaging 3.5% of their mean size) and by 0.4 to 0.5 eV in SiO₂ (three, 23%). It moved two in amorphous Al₂O₃ by −0.1 and +0.7 eV, the second of which had rebuilt the small cell's glass, and two at an interface by up to 0.06 eV. A harder search, from other random starts, agreed within 0.02 eV in 22 of 23 sampled cases, and lowered one O vacancy in a glass by 1.4 eV (23%). Both used only PET-MAD. Further starts from another learned potential lowered 5 of 50 cases by over 0.1 eV, by a median of 0.4 eV (19%) and up to 4.8, and the method says whether this case had those. No search annealed, so a lower form can still be missed, above all in a glass.", "notes": ["With a free spin HSE06 makes a false magnet of this electrode (0.26 μB on its average atom), so its values here have no spin."], "conventions": "A formation energy exchanges atoms with Si and hcp Ru. A solid element has its r²SCAN structure and no spin, and a hybrid's energy for a metal is a doubtful zero. Edges and peaks count from the Fermi level, and the near atoms' places from the defect, with z rising through the oxide from interface 1 to 2. The barrier runs from the Fermi level to the oxide's conduction edge. The bands' shift fades towards a far electrode because the two are shorted. The barrier's shift follows that of the bands back to the nearer interface, and a positive one raises the electrode's effective work function.", "the_site_in_the_clean_stack_in_r²SCAN": [{"atom": "Ru66", "bonds_angstrom": ["Ru 2.54", "Ru 2.57", "Ru 2.58", "Ru 2.64", "Ru 2.66", "Ru 2.69", "Hf 2.69", "Ru 2.74", "Ru 2.74", "Ru 2.75"], "bader_charge": -0.37}], "formation_energy_eV": {"HSE06": -1.72, "LAK": -1.43, "r²SCAN": -1.43, "PBEsol": -1.57}, "electron_barrier_of_the_clean_interface_eV": {"HSE06": 2.34, "LAK": 1.93, "r²SCAN": 1.87, "PBEsol": 1.6}, "shift_of_that_barrier_eV": {"HSE06": -0.08, "LAK": -0.06, "r²SCAN": -0.07, "PBEsol": -0.06}, "agreement_of_the_functionals": {"formation_energy": "the same sign in all, with a spread of 0.29 eV, or 19% of its mean size", "shift_of_the_barrier": "the same sign in all, with a spread of 0.02 eV, or 30% of its mean size"}, "relaxed_structure": {"r²SCAN": {"bonds_angstrom": {"Si205": {"Ru52": 2.45, "Ru53": 2.48, "Ru49": 2.49, "Ru62": 2.63, "Ru69": 2.69, "Ru65": 2.74, "Ru67": 2.75, "Ru63": 2.75, "Ru70": 2.78, "Hf103": 2.84}}, "largest_move_of_a_host_atom_angstrom": {"within 5 Å": 0.1, "beyond": 0.05}, "near_atoms_angstrom": {"Si205": [0.0, 0.0, 0.0], "Ru52": [-0.41, 1.51, -1.89], "Ru53": [-1.15, -1.12, -1.89], "Ru49": [1.5, -0.47, -1.93], "Ru62": [2.54, 0.63, 0.22], "Ru69": [-1.92, 1.86, 0.28], "Ru65": [0.75, 2.63, 0.22], "Ru67": [-0.76, -2.63, 0.25], "Ru63": [1.87, -2.0, 0.3], "Ru70": [-2.67, -0.74, 0.19], "Hf103": [0.17, -0.83, 2.71], "Ru48": [2.23, 2.11, -1.89], "Ru56": [-3.03, 0.83, -1.84], "Ru50": [0.74, -3.04, -1.87], "O168": [1.03, 0.92, 3.43], "O120": [-0.71, -2.82, 2.39], "O86": [1.73, -2.21, 2.54]}}}, "electrons": {"HSE06": {"oxide_edges_nearest_the_defect_in_the_clean_stack_eV": {"valence": -3.22, "conduction": 2.34}, "bader_charges": {"Si205": 0.15, "Ru52": -0.09, "Ru53": -0.1, "Ru49": -0.08, "Ru62": -0.38, "Ru69": 0.07, "Ru65": 0.13}, "their_changes_from_the_clean_stack": {"Ru52": -0.12, "Ru53": -0.12, "Ru49": -0.11, "Ru62": -0.07, "Ru69": -0.04, "Ru65": 0.0}, "shift_of_the_oxide's_bands_eV_by_distance_from_that_interface": {"4 Å": -0.04, "7 Å": -0.06, "10 Å": -0.05, "12 Å": -0.04, "15 Å": -0.03}}, "LAK": {"oxide_edges_nearest_the_defect_in_the_clean_stack_eV": {"valence": -2.66, "conduction": 1.93}, "bader_charges": {"Si205": -0.09, "Ru52": -0.07, "Ru53": -0.07, "Ru49": -0.05, "Ru62": -0.35, "Ru69": 0.1, "Ru65": 0.16}, "their_changes_from_the_clean_stack": {"Ru52": -0.11, "Ru53": -0.11, "Ru49": -0.09, "Ru62": -0.04, "Ru69": -0.01, "Ru65": 0.02}, "spin_on_the_near_atoms_muB": 0.0, "shift_of_the_oxide's_bands_eV_by_distance_from_that_interface": {"4 Å": -0.03, "7 Å": -0.05, "10 Å": -0.04, "12 Å": -0.03, "15 Å": -0.02}}, "r²SCAN": {"oxide_edges_nearest_the_defect_in_the_clean_stack_eV": {"valence": -2.58, "conduction": 1.87}, "bader_charges": {"Si205": 0.04, "Ru52": -0.08, "Ru53": -0.08, "Ru49": -0.06, "Ru62": -0.36, "Ru69": 0.09, "Ru65": 0.14}, "their_changes_from_the_clean_stack": {"Ru52": -0.11, "Ru53": -0.11, "Ru49": -0.09, "Ru62": -0.05, "Ru69": -0.03, "Ru65": 0.0}, "spin_on_the_near_atoms_muB": 0.0, "shift_of_the_oxide's_bands_eV_by_distance_from_that_interface": {"4 Å": -0.03, "7 Å": -0.05, "10 Å": -0.04, "12 Å": -0.03, "15 Å": -0.02}}, "PBEsol": {"oxide_edges_nearest_the_defect_in_the_clean_stack_eV": {"valence": -2.29, "conduction": 1.6}, "bader_charges": {"Si205": 0.14, "Ru52": -0.08, "Ru53": -0.08, "Ru49": -0.07, "Ru62": -0.34, "Ru69": 0.07, "Ru65": 0.13}, "their_changes_from_the_clean_stack": {"Ru52": -0.11, "Ru53": -0.11, "Ru49": -0.1, "Ru62": -0.06, "Ru69": -0.04, "Ru65": -0.01}, "spin_on_the_near_atoms_muB": 0.0, "shift_of_the_oxide's_bands_eV_by_distance_from_that_interface": {"4 Å": -0.03, "7 Å": -0.04, "10 Å": -0.04, "12 Å": -0.03, "15 Å": -0.02}}}, "run_times": ["search of the defect's forms with the learned potential PET-MAD (204 atoms): 132 s on 16 vCPUs (AMD EPYC).", "relaxation with r²SCAN, 2 runs (204 atoms): 102 to 414 s each on 16 vCPUs (AMD EPYC, Intel Xeon).", "single point with r²SCAN, 4 runs (204 atoms): 483 to 2,968 s each on 16 vCPUs (AMD EPYC, AMD EPYC 9755).", "relaxations with a learned potential, and not DFT (204 atoms): 5 s on one shared H100.", "single point with HSE06, 2 runs (204 atoms): 66 to 1,235 s each on one H200.", "single point with HSE06 (204 atoms): 2,549 s on 32 vCPUs (Intel Xeon).", "single point with LAK, 2 runs (204 atoms): 3,889 to 6,884 s each on 16 vCPUs (AMD EPYC, Intel Xeon 6975P-C).", "single point with PBEsol, 2 runs (204 atoms): 479 to 1,009 s each on 16 vCPUs (AMD EPYC, Intel Xeon 6975P-C)."]}